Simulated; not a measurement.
{"formula": "KNbF6", "space_group": "P4_2/mcm", "property": "refractive index and optical absorption", "method": {"name": "r²SCAN by independent particles, moved to HSE06's gap, without excitons, local fields, phonons or spin–orbit coupling", "program": "dft", "known_error": "In our tests on 54 crystals with direct gaps over 1.2 eV, it missed the refractive index measured below the gap by 3% on average, while Abbe numbers were about a quarter too high, and absorption near the edge was often only half the measured."}, "notes": ["The onsets share the error of HSE06's gap. We have no test on such crystals, and in our tests on other compounds of early transition metals HSE06 was usually wider than the measured gap, mostly an edge of absorption, by 0.4 to 1.0 eV.", "The remaining notes are on the crystal's structure and ground state.", "The gap of a halide in r²SCAN is typically 25 to 35% too narrow, by our tests."], "values": {"refractive_index_at_long_wavelengths": 1.49, "electronic_permittivity": 2.21, "refractive_index_at_589_nm": 1.5, "birefringence_at_long_wavelengths": 0.003, "birefringence_at_589_nm": 0.003, "abbe_number": 56, "onset_of_direct_absorption_at_1_per_μm_eV": 7.68, "onset_above_band_gap_eV": 0.09, "onset_of_direct_absorption_at_10_per_μm_eV": 7.89, "direct_absorption_at_589_nm_per_μm": 0, "efficiency_of_an_ideal_solar_cell_0.5_μm_thick_by_direct_absorption_percent": 0.0}, "structure": {"cell": {"a": 5.262, "c": 9.673}, "sites": [["K", "2b", 0, 0, 0.25], ["Nb", "2c", 0.5, 0.5, 0], ["F", "4i", 0.2429, 0.2429, 0], ["F", "8o", 0.3181, 0.3181, 0.362]], "relaxed_in": "r²SCAN", "starting_structure": "a calculated one from the Materials Project"}, "ground_state": {"method": "r²SCAN", "program": "dft", "energy_above_hull_meV_per_atom": 0, "magnetic_order": "none"}, "notes_on_the_results": {"notes": ["Every transition is moved up by 1.47 eV, which makes the least direct gap 7.61 eV, as in HSE06. That is also its band gap, to within 0.02 eV.", "The transition across r²SCAN's least direct gap, at Γ, is forbidden or nearly so: its Kane energy 2|p|²/m is under 0.01 eV. The first transition at that point whose mean Kane energy is 1 eV or more lies 0.33 eV higher.", "Up to 15 eV, the mean ε₂, smoothed, has peaks of 8.1 at 8.3 eV and 5.1 at 12.7 eV.", "The remaining notes are on the crystal's structure and ground state.", "The crystal's relaxation began in space group P-4c2 with 16 atoms in the primitive cell, and ended within 0.03 Å of the higher symmetry of space group P4_2/mcm."]}, "run_times": {"this_property": ["HSE06 single point with band energies (16 atoms, 18 k-points, bands at 5 k-points): 14 s on 16 vCPUs (AMD EPYC).", "r²SCAN single point with independent-particle optics, 2 runs (16 atoms, 64 k-points): 13 s (1 k-point for the optics, 47 empty bands) and 3.8 min (69 empty bands) on 4 vCPUs (AMD EPYC).", "Together these used 20 vCPU-minutes."]}}